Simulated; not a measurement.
{"material": "amorphous SiO₂/largely crystalline HfO₂ with an oxide layer of 75% La and 25% Ba", "family": "dipole layers between amorphous silica and largely crystalline hafnia", "design": {"dopant": "La", "codopant": "Ba", "share": 25}, "added_cations_1e14_per_cm2": {"Ba": 1.81, "La": 5.44}, "method": "Learned potentials made this structure. NEP89 quenched the two films, and PET-MAD relaxed them, and then, with every mass set to 25 u, melted the middle of the stack at 5000 K, held it at 3200 K for 4.5 ps, cooled it to 1400 K in 9 ps and then to 100 K, and relaxed it. r²SCAN at 500 eV (PAW, Γ point, dipole correction) then relaxed it for up to 12 steps, towards 0.12 eV/Å. Atoms tagged 0 stayed where the potentials put them, and those tagged 2 moved as one body. The undoped stacks' and crystalline oxides' values were calculated beforehand in the DFT code, with the same PAW files. A threshold shift is the vacuum step of a blank, which is the same stack with a layer of HfO₂, less this stack's.", "check_against_measurements": "This method missed its check: for six elements, differences between mean shifts were 0.32 V off, where 0.25 was allowed and predicting no change gives 0.44. That supports a large change's direction, and not its size. The other quantities are unchecked. No measured shift was compared for Ba.", "limits": "There is no silicon channel, gate metal or fixed charge, and the layer was put at the interface by hand. The potentials have no explicit long-range electrostatics. PET-MAD's energies favour large dipoles more than r²SCAN's do, so it probably exaggerates differences between layers. The slab's free faces can set its gap. The melt's height is fixed by an assumed volume for each oxide, which the added thickness mostly repeats.", "note": "This is one small glass. Its step scatters from glass to glass by 0.6 to 1.2 V, depending on the layer, so only the mean of many is a prediction. A state's shares are as the DFT code divides it among the atoms, and another division would give other shares.", "zero_of_the_shifts": "The blank only adds HfO₂ to HfO₂, which should shift nothing, yet its vacuum step lies 0.26 ± 0.05 V from that of the stack with no layer, for an unknown cause. So the zero of these shifts is unsure by about that much, and those from the blank were mostly more negative than the measured ones.", "threshold_shift_of_all_cells_V": {"mean": -0.888, "standard_error": 0.074, "cells": 128, "mean_from_the_stack_with_no_layer": -0.624}, "r2SCAN": {"vacuum_step_hafnia_less_silica_eV": -0.468, "slab_gap_eV": 4.178, "highest_filled_state_shares": {"O": 0.95, "Si": 0.0, "Hf": 0.04, "Ba": 0.01, "La": 0.0}, "lowest_empty_state_shares": {"O": 0.28, "Si": 0.02, "Hf": 0.06, "Ba": 0.08, "La": 0.56}, "threshold_shift_V": -1.159, "largest_force_left_eV_per_angstrom": 0.112, "dopants": {"Ba": {"effective_coordination_number": 5.95, "oxygen_bond_angstrom": 2.806, "share_of_its_oxygens_on_Si": 0.43, "share_of_its_oxygens_on_Hf": 0.93}, "La": {"effective_coordination_number": 4.99, "oxygen_bond_angstrom": 2.412, "share_of_its_oxygens_on_Si": 0.5, "share_of_its_oxygens_on_Hf": 0.59}}, "Si_O_Si_bridges": 40, "oxygens_on_one_Si": 16, "O_O_bonds": 0}, "structure_from_the_learned_potentials": {"cell_angstrom": [10.5, 10.5, 30.0], "elements": "O O O Si O Si Si Si O O O O O O Si O Si Si O O O O O O Si O Si O O Si Si Si O Si O O O Si Si O O O O O O O O Si O O O Si O Si O O O O O O Si O Si O Si O Si O Si O Si O O O O O O O Hf O O O O O O Hf Hf Hf O Hf O Hf O O Hf O O O O O O O O O O Hf O O Hf O O O O Hf O Hf Hf O O O O Hf O Hf O O Hf O O O Hf Hf O O Hf Hf Hf Hf O Hf Hf O O Hf O Ba O O La La O Ba O O La La La O O La O O O", "tags": "1010001111111110011110001100010101011111001110111010111000000010011100001121121121221222111112221212112112221122111122222121122111112122222122211111111111111111111", "positions_angstrom": [[5.486, 8.233, 14.253], [4.009, 0.845, 5.974], [2.992, 0.775, 10.336], [4.506, 9.771, 6.088], [3.148, 3.468, 6.441], [2.521, 4.906, 7.037], [3.252, 4.908, 9.993], [8.897, 2.973, 9.508], [9.912, 9.923, 19.323], [1.668, 10.079, 18.187], [9.079, 2.004, 13.306], [9.748, 5.358, 11.38], [1.865, 5.47, 10.61], [5.16, 10.175, 12.465], [2.625, 6.935, 13.644], [4.399, 2.02, 8.334], [7.486, 9.611, 6.28], [4.003, 1.914, 9.898], [2.074, 0.874, 13.722], [5.554, 7.672, 11.732], [7.479, 0.674, 11.611], [7.993, 0.663, 6.138], [10.472, 0.589, 6.523], [8.596, 8.468, 5.866], [5.945, 0.371, 11.22], [7.237, 6.068, 10.735], [9.773, 7.464, 6.421], [3.448, 8.718, 5.377], [9.188, 4.302, 8.551], [4.834, 8.617, 12.844], [3.411, 1.947, 7.036], [5.728, 3.409, 16.872], [0.634, 7.739, 5.532], [1.959, 0.579, 15.26], [2.069, 1.305, 7.694], [3.243, 8.216, 12.828], [1.034, 3.809, 12.555], [8.94, 1.232, 11.926], [0.817, 5.22, 11.859], [7.83, 3.615, 10.556], [2.666, 6.396, 6.329], [0.243, 10.16, 8.919], [8.69, 8.941, 10.086], [3.238, 3.314, 10.345], [6.739, 3.557, 15.566], [9.349, 5.873, 6.349], [5.838, 9.886, 9.965], [9.523, 8.862, 11.521], [0.343, 8.235, 10.703], [8.902, 1.745, 8.417], [5.346, 1.813, 10.81], [9.834, 4.478, 7.062], [4.602, 5.558, 10.601], [8.152, 4.957, 11.496], [9.715, 2.103, 10.701], [1.863, 9.152, 7.217], [10.144, 7.732, 7.998], [6.03, 9.548, 5.507], [9.42, 3.087, 6.257], [0.948, 4.583, 7.211], [9.185, 1.55, 6.817], [3.348, 5.159, 8.394], [5.77, 6.68, 10.479], [7.209, 9.273, 7.843], [2.166, 7.961, 6.103], [7.749, 4.775, 13.056], [10.125, 8.704, 9.286], [1.878, 1.846, 16.266], [1.078, 0.036, 7.579], [4.611, 9.432, 7.686], [5.838, 8.989, 8.641], [5.655, 7.423, 9.029], [6.209, 4.34, 20.957], [0.696, 9.992, 15.576], [1.766, 4.405, 24.57], [5.719, 0.608, 20.905], [6.11, 8.497, 18.657], [4.204, 0.896, 24.62], [10.042, 10.141, 17.341], [3.191, 4.308, 21.045], [1.801, 2.659, 22.614], [6.633, 3.048, 18.18], [1.764, 0.905, 24.567], [7.017, 7.9, 24.571], [0.643, 1.077, 20.972], [5.642, 4.399, 23.097], [0.394, 4.402, 23.095], [8.31, 6.148, 24.195], [6.795, 6.968, 16.263], [6.182, 2.511, 20.071], [4.257, 2.438, 19.371], [8.643, 6.72, 17.371], [3.195, 10.18, 15.904], [4.207, 4.398, 24.621], [5.642, 0.898, 23.098], [9.455, 0.901, 24.623], [3.584, 7.31, 17.232], [1.803, 9.65, 22.613], [0.491, 7.95, 20.998], [9.458, 4.4, 24.62], [3.695, 5.791, 13.94], [4.48, 10.333, 18.211], [9.773, 2.653, 22.805], [1.721, 2.609, 18.842], [9.219, 5.818, 15.684], [8.308, 9.648, 24.196], [9.778, 9.653, 22.807], [4.525, 2.648, 22.807], [4.636, 9.55, 20.018], [0.069, 4.363, 20.965], [7.052, 6.151, 22.612], [9.776, 6.151, 22.802], [8.54, 7.169, 20.133], [3.112, 6.222, 20.715], [5.862, 8.027, 21.072], [10.368, 6.136, 20.13], [8.307, 2.65, 24.198], [4.527, 9.647, 22.805], [7.053, 9.645, 22.614], [7.017, 4.402, 24.568], [1.766, 7.899, 24.564], [3.211, 1.325, 17.845], [1.803, 6.147, 22.608], [5.432, 6.753, 17.756], [9.779, 5.3, 18.395], [4.527, 6.148, 22.805], [0.391, 0.904, 23.097], [7.974, 1.529, 20.001], [4.614, 2.238, 16.66], [1.743, 6.056, 19.358], [1.34, 9.738, 20.312], [2.57, 2.471, 20.638], [9.458, 7.898, 24.617], [0.363, 7.78, 17.211], [0.394, 7.899, 23.092], [5.645, 7.897, 23.098], [3.058, 6.147, 24.193], [3.057, 2.65, 24.196], [4.207, 7.897, 24.621], [6.722, 6.248, 20.438], [3.058, 9.647, 24.195], [7.05, 2.648, 22.615], [7.014, 0.899, 24.568], [2.18, 8.573, 16.803], [3.048, 0.447, 20.363], [2.212, 4.866, 17.115], [1.185, 6.439, 12.941], [9.413, 1.49, 17.114], [7.928, 9.639, 20.425], [8.905, 3.41, 15.005], [1.948, 7.504, 15.022], [6.056, 9.885, 16.21], [3.058, 8.36, 20.334], [8.934, 8.108, 12.77], [9.781, 2.62, 19.307], [1.514, 1.669, 11.77], [10.096, 7.775, 14.669], [9.939, 10.413, 11.981], [4.935, 4.862, 16.854], [5.972, 5.842, 14.4], [7.149, 5.813, 18.495], [8.628, 8.849, 16.717], [4.783, 6.155, 19.609]]}, "structure_after_r2SCAN": {"cell_angstrom": [10.5, 10.5, 30.0], "elements": "O O O Si O Si Si Si O O O O O O Si O Si Si O O O O O O Si O Si O O Si Si Si O Si O O O Si Si O O O O O O O O Si O O O Si O Si O O O O O O Si O Si O Si O Si O Si O Si O O O O O O O Hf O O O O O O Hf Hf Hf O Hf O Hf O O Hf O O O O O O O O O O Hf O O Hf O O O O Hf O Hf Hf O O O O Hf O Hf O O Hf O O O Hf Hf O O Hf Hf Hf Hf O Hf Hf O O Hf O Ba O O La La O Ba O O La La La O O La O O O", "tags": "1010001111111110011110001100010101011111001110111010111000000010011100001121121121221222111112221212112112221122111122222121122111112122222122211111111111111111111", "positions_angstrom": [[5.497, 8.218, 14.244], [4.009, 0.845, 5.974], [3.004, 0.791, 10.335], [4.506, 9.771, 6.088], [3.148, 3.468, 6.441], [2.521, 4.906, 7.037], [3.269, 4.916, 9.995], [8.908, 2.972, 9.509], [10.081, 9.968, 19.292], [1.821, 10.083, 18.142], [9.147, 1.963, 13.291], [9.774, 5.384, 11.323], [1.868, 5.455, 10.589], [5.22, 10.171, 12.458], [2.686, 6.948, 13.585], [4.399, 2.02, 8.334], [7.486, 9.611, 6.28], [4.022, 1.919, 9.905], [2.19, 0.911, 13.689], [5.634, 7.672, 11.73], [7.52, 0.677, 11.574], [7.993, 0.663, 6.138], [10.472, 0.589, 6.523], [8.596, 8.468, 5.866], [5.979, 0.377, 11.208], [7.266, 6.061, 10.67], [9.773, 7.464, 6.421], [3.448, 8.718, 5.377], [9.188, 4.302, 8.551], [4.881, 8.614, 12.826], [3.411, 1.947, 7.036], [5.86, 3.403, 16.836], [0.634, 7.739, 5.532], [2.098, 0.59, 15.226], [2.069, 1.305, 7.694], [3.294, 8.22, 12.749], [1.011, 3.858, 12.59], [8.981, 1.219, 11.905], [0.826, 5.253, 11.849], [7.848, 3.613, 10.558], [2.666, 6.396, 6.329], [0.243, 10.16, 8.919], [8.697, 8.935, 10.088], [3.274, 3.326, 10.351], [6.859, 3.565, 15.531], [9.349, 5.873, 6.349], [5.844, 9.902, 9.947], [9.541, 8.851, 11.517], [0.356, 8.22, 10.688], [8.902, 1.745, 8.417], [5.374, 1.816, 10.798], [9.834, 4.478, 7.062], [4.61, 5.578, 10.6], [8.184, 4.975, 11.462], [9.749, 2.112, 10.687], [1.863, 9.152, 7.217], [10.144, 7.732, 7.998], [6.03, 9.548, 5.507], [9.42, 3.087, 6.257], [0.948, 4.583, 7.211], [9.185, 1.55, 6.817], [3.348, 5.159, 8.394], [5.795, 6.682, 10.476], [7.209, 9.273, 7.843], [2.166, 7.961, 6.103], [7.794, 4.814, 13.019], [10.127, 8.702, 9.288], [2.038, 1.857, 16.232], [1.078, 0.036, 7.579], [4.611, 9.432, 7.686], [5.838, 8.989, 8.641], [5.655, 7.423, 9.029], [6.402, 4.342, 20.907], [0.831, 10.014, 15.533], [1.944, 4.41, 24.529], [5.878, 0.6, 20.852], [6.261, 8.484, 18.609], [4.383, 0.901, 24.579], [10.198, 10.139, 17.306], [3.387, 4.304, 21.022], [1.979, 2.664, 22.572], [6.767, 3.066, 18.144], [1.943, 0.91, 24.525], [7.196, 7.905, 24.53], [0.823, 1.098, 20.934], [5.821, 4.404, 23.056], [0.573, 4.407, 23.053], [8.489, 6.154, 24.153], [6.92, 6.967, 16.223], [6.341, 2.51, 20.026], [4.416, 2.426, 19.34], [8.762, 6.726, 17.36], [3.332, 10.174, 15.83], [4.386, 4.403, 24.58], [5.82, 0.903, 23.057], [9.634, 0.906, 24.581], [3.718, 7.285, 17.177], [1.981, 9.655, 22.571], [0.646, 7.953, 20.946], [9.637, 4.405, 24.579], [3.743, 5.787, 13.844], [4.589, 10.283, 18.149], [9.952, 2.658, 22.763], [1.884, 2.626, 18.8], [9.376, 5.834, 15.66], [8.487, 9.653, 24.155], [9.957, 9.658, 22.766], [4.704, 2.653, 22.766], [4.792, 9.54, 19.974], [0.243, 4.372, 20.921], [7.231, 6.156, 22.57], [9.955, 6.156, 22.76], [8.706, 7.167, 20.011], [3.271, 6.217, 20.688], [6.032, 8.034, 21.032], [10.542, 6.129, 20.063], [8.486, 2.655, 24.156], [4.706, 9.652, 22.763], [7.232, 9.65, 22.572], [7.196, 4.407, 24.526], [1.945, 7.904, 24.523], [3.369, 1.32, 17.817], [1.982, 6.152, 22.567], [5.563, 6.74, 17.72], [9.939, 5.288, 18.344], [4.706, 6.153, 22.763], [0.57, 0.909, 23.056], [8.117, 1.527, 19.945], [4.787, 2.2, 16.623], [1.92, 6.041, 19.319], [1.506, 9.739, 20.269], [2.73, 2.478, 20.596], [9.637, 7.903, 24.576], [0.517, 7.814, 17.185], [0.573, 7.904, 23.051], [5.824, 7.902, 23.056], [3.237, 6.152, 24.152], [3.236, 2.655, 24.154], [4.386, 7.902, 24.58], [6.882, 6.248, 20.386], [3.237, 9.652, 24.154], [7.229, 2.654, 22.573], [7.193, 0.904, 24.526], [2.345, 8.576, 16.759], [3.216, 0.447, 20.309], [2.292, 4.86, 17.048], [1.225, 6.481, 12.9], [9.584, 1.497, 17.072], [8.083, 9.632, 20.373], [9.019, 3.461, 14.951], [2.057, 7.529, 14.977], [6.18, 9.897, 16.139], [3.217, 8.356, 20.296], [8.969, 8.11, 12.777], [9.949, 2.591, 19.261], [1.543, 1.716, 11.786], [10.202, 7.82, 14.665], [9.977, 10.402, 11.946], [5.045, 4.846, 16.814], [6.015, 5.83, 14.381], [7.28, 5.792, 18.443], [8.768, 8.854, 16.683], [4.944, 6.168, 19.588]]}, "run_times": ["melt and quench of 2 cells with the learned potential PET-MAD, 64 runs (163 atoms): 2,052 to 6,384 s each on 4 vCPUs (AMD EPYC, Intel Xeon).", "r²SCAN relaxation, 128 runs (163 atoms): 150 to 1,364 s each on 16 vCPUs (AMD EPYC, Intel Xeon).", "HSE06 single point, 4 runs (163 atoms): 572 to 714 s each on 16 vCPUs (AMD EPYC)."]}